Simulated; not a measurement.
{"formula": "Co3Sb4O6F6", "space_group": "R3", "property": "relaxed structure and formation energy", "method": {"name": "r²SCAN+U (U = 2.3 eV on Co)", "program": "dft", "known_error": "On oxides and halides with a U in our tests, it missed measured formation enthalpies by 0.03 eV per atom and volumes by 1% on average. Its competing phases and elements may have used any of our builds. Put on one zero, their energies agreed within 0.13 meV per atom in nine of ten, but about one magnetic run in fifty ended in another state."}, "notes": ["A learned potential took the relaxation's first steps, and DFT finished it. No distortion of lower symmetry was looked for, except any that an order of spins or orbitals brings, so the crystal may be unstable against one.", "The values with spin–orbit coupling rest on a further run, with no atom moved and the spins started along c. All the others leave it out.", "The hull is built from a list of measured and predicted phases of these elements, in the same method. Most of those were relaxed by a learned potential and then loosely by DFT, which in a few left the potential's cell as it was.", "The energies of the metals with a U, and of O₂, F₂ and Cl₂, each have a shift that is fitted to measured formation enthalpies.", "In our tests on fluorides of Cr and Co, the method favoured the metal's higher valence by about 0.2 eV per metal atom, which bears on the energy above the hull.", "A label such as Sb1 counts that element's sites, in the structure's order.", "Its gap is called direct or indirect in the zone of the magnetic cell, which is twice as large as the crystal's primitive cell and folds its bands.", "In our tests on oxides, the gap in r²SCAN with a U missed measured ones by 0.5 eV on average, and was about as often too wide as too narrow.", "r²SCAN+U can choose the wrong magnetic order, or give one to a crystal that really has none.", "With a U, an order of the d orbitals can distort a crystal far more than it really does."], "caution": "Some of these results are doubtful; see the notes after them.", "structure": {"cell": {"a": 11.527, "c": 7.123}, "sites": [["Co", "9b", 0.0004, 0.5031, 0], ["Sb", "3a", 0, 0, 0.3226], ["Sb", "9b", 0.0954, 0.2143, 0.8965], ["O", "9b", 0.0667, 0.1656, 0.1686], ["O", "9b", 0.1666, 0.0928, 0.8364], ["F", "9b", 0.0161, 0.2552, 0.533], ["F", "9b", 0.0934, 0.6853, 0.1306]], "relaxed_in": "r²SCAN+U (U = 2.3 eV on Co)", "before_relaxation": {"source": "a measured one from the Crystallography Open Database", "space_group": "I-43m", "cell": {"a": 8.176}, "sites": [["Co", "6b", 0, 0.5, 0.5], ["Sb", "8c", 0.1596, 0.1596, 0.1596], ["O", "12e", 0.2477, 0, 0], ["F", "12d", 0.25, 0.5, 0]]}}, "values": {"formation_energy_eV_per_atom": -1.913, "energy_above_hull_meV_per_atom": 0, "band_gap_eV": 2.95, "gap_is_direct": true, "least_direct_gap_eV": 2.95, "density_g_per_cm3": 5.31, "volume_Å3_per_atom": 14.38, "magnetic_order": "antiferromagnetic", "kind_of_order_is_decided_in_this_method": true, "net_moment_μB_per_formula_unit": 0.0, "formation_energy_with_spin_orbit_eV_per_atom": -1.905, "band_gap_with_spin_orbit_eV": 2.91, "dimensions_of_bonding": 3, "is_polar": true, "nearest_neighbours_Å": {"Sb–O": 1.99, "Co–F": 2.04}, "neighbours": {"Co": "4 F (1 at 2.04, 1 at 2.05 and 2 at 2.09 Å) and 2 O at 2.05 and 2.06 Å [CoF₄O₂ octahedron, angles 86 to 95°]", "Sb1 and Sb2": "3 O at 1.99 to 2.00 Å [SbO₃ trigonal pyramid]", "O1 and O2": "2 Sb at 1.99 to 2.00 Å and 1 Co at 2.05 to 2.06 Å", "F1 and F2": "2 Co at 2.04 to 2.09 Å (162 to 164° apart)"}, "shortest_distances_of_other_pairs_Å": {"Co–Sb": 3.25, "Sb–Sb": 3.71}, "lowest_mixture_of_other_formulas": [{"formula": "Sb2O3", "space_group": "Fd-3m", "share_of_atoms": 0.526, "formation_energy_eV_per_atom": -1.495, "structure_is_from": "the Materials Project"}, {"formula": "CoF2", "space_group": "P4_2/mnm", "share_of_atoms": 0.474, "formation_energy_eV_per_atom": -2.363, "structure_is_from": "the Materials Project"}], "energy_above_that_mixture_meV_per_atom": -7}, "measured": ["The calculation began from the structure of COD 4001988 (Hu et al., Chemistry of Materials, 2014, doi:10.1021/cm500339z).", "Measured on Co3Sb4O6F6 (I-43m): volume 14.38 Å³/atom (293 K, diffraction)."], "notes_on_the_results": {"notes": ["The crystal's relaxation began in space group I-43m with 19 atoms in the primitive cell, and didn't keep that symmetry.", "Through its 2 O and 4 F, Co shares corners with 4 Co (Co–F–Co 162 to 164°) and 4 Sb. Through its 3 O, each Sb shares corners with 3 Co and 3 Sb (Sb–O–Sb 137°).", "The formation energy is relative to Co's fitted energy, rhombohedral Sb, O₂'s fitted energy and F₂'s fitted energy.", "No other structure of this formula was found to lie lower.", "Occupations of the d shells' natural orbitals, out of 1 for each spin, with U = 2.3 eV on Co: Co, majority 1.00 × 3, 0.99 × 2 and minority 1.00 × 2, 0.11, 0.09, 0.03.", "The electrons with a U may settle in several states, and this is the lowest that a search found in this cell. The orbitals with a U have less symmetry than the starting structure, and the atoms were free to follow."]}, "run_times": {"relaxation_and_ground_state": ["r²SCAN+U single point (19 atoms, 32 k-points, spin-polarised): 31 s on 4 vCPUs (AMD EPYC).", "r²SCAN+U search for the lowest filling of the orbitals, 3 runs (spin-polarised, light settings): from 44 s (38 atoms, 4 k-points) to 5.3 min (19 atoms, 2×2×2 k-mesh) on 4 vCPUs (AMD EPYC), summing to 11 min.", "r²SCAN+U single point, 6 runs (19 atoms, 32 k-points): from 9 s (light settings) to 45 s (spin-polarised) on 4 vCPUs (AMD EPYC), summing to 2.8 min.", "r²SCAN+U single point, 12 runs (spin-polarised): from 14 s (19 atoms, 32 k-points, light settings) to 86 s (38 atoms, 81 k-points) on 16 vCPUs (AMD EPYC), summing to 5.4 min.", "r²SCAN+U relaxation (19 atoms, 32 k-points, spin-polarised, 8 steps): 82 s on 4 vCPUs (AMD EPYC).", "r²SCAN+U relaxation (19 atoms, 32 k-points, spin-polarised, 6 steps): 22 s on 16 vCPUs (AMD EPYC).", "r²SCAN+U single point with band energies, 3 runs (38 atoms, spin-polarised): from 37 s (3×3×3 k-mesh, bands at 9 k-points) to 86 s (81 k-points, bands at 34 k-points) on 16 vCPUs (AMD EPYC), summing to 2.9 min.", "r²SCAN+U+SOC single point with band energies (38 atoms, 3×3×3 k-mesh, bands at 9 k-points): 9.6 min on 16 vCPUs (AMD EPYC).", "Together these used 5.9 vCPU-hours."]}}